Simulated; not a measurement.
{"formula": "Sc2Pt7Al12", "space_group": "P-6", "property": "optical response and colour of a metal", "method": {"name": "r²SCAN", "program": "dft", "known_error": "In our tests on 21 metals, its reflectance near 633 nm missed the measured one by 4 percentage points in the median, but by 19 to 28 in copper, TiN and AuAl₂, and in an earlier test by 38 in VN."}, "notes": ["The spectrum is that of independent particles, without local fields or spin–orbit coupling. The free electrons' damping isn't calculated, but taken as 0.1 eV. The transitions between bands are smeared by 0.1 eV, and their lifetimes, which would smooth peaks and dips, are left out.", "A reflectance is a flat surface's at normal incidence, and the colour is that of its mirror reflection in daylight. They and ε are means over polarisations. The film is free-standing and has that mean ε, and the sunlight is AM1.5G. The sphere is far smaller than the wavelength, and a value for a range is a mean over photon energy.", "The lowest plasmon is taken as the first energy at which ε₁ rises through zero with an ε₂ under 2, or under 5 if that zero is sharp. The strongest peak of energy loss can lie far higher. Over 8 eV ε₁ often grazes zero, so the plasmon can be many eV wide, and another zero could have counted. Its energy hasn't been tested against measurement."], "values": {"unscreened_plasma_energy_of_free_electrons_eV": 3.54, "least_unscreened_plasma_energy_over_polarisations_eV": 2.83, "polarisation_of_plasmon_and_onset": "along c", "lowest_plasmon_eV": 18.54, "interband_onset_eV": null, "reflectance_percent": {"450 nm": 54, "550 nm": 58, "633 nm": 60, "650 nm": 61}, "permittivity_at_633_nm": {"ε1": -6.3, "ε2": 17}, "interband_ε2": {"0.5 eV": 92, "0.75 eV": 74, "1 eV": 55, "1.25 eV": 33, "1.5 eV": 28, "2 eV": 17, "3 eV": 11, "5 eV": 9.8}, "plasmonic_quality_−ε1/ε2_at_633_nm": 0.36, "colour_CIELAB": {"L*": 81, "a*": 0, "b*": 3, "C*": 3}, "sunlight_absorbed_by_an_opaque_piece_percent": 36, "daylight_through_a_10_nm_film_percent": 26, "width_of_hyperbolic_range_eV": 0.0, "absorption_of_a_small_sphere_in_water_um2_per_um3": {"400 to 700 nm": 19, "700 to 1350 nm": 4.2}, "mean_interband_ε2_from_800_to_2500_nm": 53}, "structure": {"cell": {"a": 10.547, "c": 3.553}, "sites": [["Sc", "1a", 0, 0, 0], ["Sc", "1d", "1/3", "2/3", 0.5], ["Pt", "1e", "2/3", "1/3", 0], ["Pt", "3j", 0.0774, 0.462, 0], ["Pt", "3k", 0.2459, 0.2048, 0.5], ["Al", "3j", 0.1116, 0.7172, 0], ["Al", "3j", 0.393, 0.1691, 0], ["Al", "3k", 0.0503, 0.2766, 0.5], ["Al", "3k", 0.5197, 0.417, 0.5]], "relaxed_in": "r²SCAN", "starting_structure": "a calculated one from the Alexandria database"}, "ground_state": {"method": "r²SCAN", "program": "dft", "energy_above_hull_meV_per_atom": 88, "magnetic_order": "none"}, "notes_on_the_results": {"notes": ["The free electrons' plasma energy is 3.54 eV (2.8 across c and 4.7 along c). The plasmon is given for light polarised along c, where the crystal conducts best. That polarisation's ε₁ first rises through zero at 3.85 eV, but with an ε₂ of 6.9 that is too damped to count as a plasmon. The lowest zero that is sharp, or has little loss, is the plasmon at 18.54 eV.", "Up to 8 eV, the mean ε₂ of the transitions between bands has a local peak of 9.9 at 4.9 eV. For light polarised along c, the ε₂ of the transitions between bands is already over 1 at 0.3 eV, the lowest energy that is looked at, so no onset is given. A clear window, in which it stays under 1 just above the plasmon, is looked for only where the plasmon lies under 5 eV.", "At 633 nm, depending on the polarisation, it reflects 59% across c and 61% along c, a contrast of 2 points.", "Between 0.5 and 5 eV, a small sphere of it in water absorbs with its most prominent peak at 3.76 eV, where its cross-section for each volume is 50 μm² per μm³ and ε is −0.80 + 6.8i. The sphere's plasmon needs ε₁ near −3.5 and a small ε₂.", "From 4.72 eV to 5.02 eV, ε₁ is negative for one polarisation and positive for another. But to count as hyperbolic it has to be larger in size than ε₂ in both, and no such range is 0.05 eV wide. Within that stretch it comes nearest at 4.85 eV, where ε is 0.72 + 9.9i across c and −0.79 + 10i along c."]}, "run_times": {"this_property": ["r²SCAN single point with independent-particle optics (21 atoms, 192 k-points, 244 bands, k·p interpolation between the k-points): 72 s on 16 vCPUs (Intel Xeon)."]}}